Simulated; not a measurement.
{"material": "amorphous Ti₀.₇Ga₀.₃O₁.₈₅ on Si", "family": "amorphous insulators on silicon, germanium and other cubic channels", "design": {"channel": "Si", "host": "Ti", "guest": "Ga", "share": 0.3, "nitrogen": 0}, "what": "one cell of amorphous Ti₀.₇Ga₀.₃O₁.₈₅", "formula": "Ga12Ti28O74", "method": "Quenched from the melt with the learned potential PET-MAD, which also gave the vibrations, and relaxed with its cell in r²SCAN (our DFT code). The gap with vibrations is from one snapshot, so its difference from the gap at rest is noisy. A gap is at Γ. It passes over one filled level for every 20 anions, and up to as many empty ones that are spread over fewer than ten atoms. The number of empty levels that are passed over is 4 in r²SCAN, 2 in HSE06, and in dielectric-dependent PBE0 2 at rest and 0 in the snapshot. So those four gaps may not all end on the same level. With no empty level passed over in each, and the same filled ones, the gaps would be 3.29, 4.54, 5.17 and 5.08 eV. Our DFT code is version 0.2.0, and VASP is version 6.6.1, in our patched build r10. PET-MAD gives forces in two ways, as the gradient of its energy and by a quicker direct prediction, which needn't agree with it. This cell was quenched with the gradient, and the glasses in the method's own check against measurements with the direct forces. The optical permittivity is from r²SCAN in VASP.", "check_against_measurements": {"summary": "This method failed its check, against internal photoemission from one group on 12 channels and photoemission from seven groups on silicon. Between channels, a change in the insulator's conduction edge over the channel's valence edge was 0.68 eV off (root mean square), where 0.5 was allowed and predicting no change gives 0.70. A change of insulator was 0.69 eV off for electrons, against 0.64, and 0.87 for holes, against 0.92. Without silica, both were about twice as far off as predicting no change. Against internal photoemission, the conduction edges of insulators other than silica lay 0.5 eV too low on silicon, on average, and 0.5 eV too high on germanium. Barriers for holes were 0.7 eV too high on average, and Al₂O₃'s and HfO₂'s on silicon 0.9 to 2.3 eV too high. Nine of the alloy channels weren't compared, SiGe among them. The channel's gap, which the barrier for electrons subtracts, is unchecked, as are the density, the permittivity and the bonds.", "properties": {}}, "caveats": ["By our own rule, a cell is partly crystallised if its cations' strongest Bragg peak is over half a perfect crystal's. Glassy ones have 0.15 to 0.4 of it, and some lie between.", "The hybrid's gaps of these glasses can miss those of real films by about 2 eV either way. Silica's is 9.9 eV against a measured 8.9 (Afanas'ev and Stesmans, 2000)."], "quench_ps": 14.7, "partly_crystallised": false, "density_g_cm3": 3.673, "optical_permittivity_zz": 4.243, "gap_ev": {"r2scan": 3.626, "hse06": 4.706, "dielectric_dependent_pbe0": 5.334, "dielectric_dependent_pbe0_with_vibrations": 5.083}, "cations": {"Ga": {"anions_around": 4.417, "median_bond_angstrom": 1.873}, "Ti": {"anions_around": 5.25, "median_bond_angstrom": 1.91}}, "largest_force_left_ev_angstrom": 0.46, "structure_from_learned_potential": {"lattice_angstrom": [[11.53, 0.0, 0.0], [0.0, 11.53, 0.0], [0.0, 0.0, 11.53]], "sites_fractional": [["O", 0.3398, 0.753, 0.2874], ["O", 0.6321, 0.7047, 0.3544], ["O", 0.9893, 0.0528, 0.8184], ["Ti", 0.2336, 0.4519, 0.2318], ["O", 0.8768, 0.1031, 0.5833], ["Ti", 0.6447, 0.8876, 0.7196], ["Ti", 0.9879, 0.3029, 0.8173], ["O", 0.6339, 0.3093, 0.216], ["Ti", 0.8294, 0.0997, 0.4268], ["O", 0.4444, 0.5911, 0.4836], ["O", 0.3523, 0.39, 0.6093], ["O", 0.6194, 0.9932, 0.157], ["O", 0.4169, 0.6929, 0.7512], ["O", 0.479, 0.184, 0.1024], ["O", 0.4973, 0.9425, 0.344], ["Ti", 0.7482, 0.6872, 0.2499], ["Ga", 0.7097, 0.6186, 0.7303], ["Ti", 0.488, 0.2916, 0.2474], ["O", 0.7869, 0.8173, 0.1586], ["Ti", 0.428, 0.1839, 0.949], ["O", 0.9561, 0.2783, 0.4471], ["Ga", 0.8412, 0.0734, 0.7376], ["Ga", 0.9434, 0.805, 0.1142], ["Ti", 0.529, 0.1226, 0.6948], ["O", 0.1609, 0.4473, 0.046], ["O", 0.5152, 0.3622, 0.4138], ["O", 0.0182, 0.0707, 0.4044], ["O", 0.4205, 0.7927, 0.9814], ["Ti", 0.5636, 0.6936, 0.4981], ["O", 0.2016, 0.7806, 0.0727], ["O", 0.257, 0.4571, 0.3847], ["O", 0.8811, 0.6718, 0.3224], ["Ga", 0.7241, 0.2384, 0.9361], ["O", 0.8131, 0.9086, 0.7194], ["O", 0.0721, 0.1122, 0.1403], ["O", 0.4141, 0.8103, 0.5267], ["Ti", 0.9231, 0.3888, 0.5801], ["O", 0.7263, 0.5603, 0.1486], ["Ga", 0.275, 0.2742, 0.6838], ["O", 0.0802, 0.9891, 0.6171], ["O", 0.6721, 0.0615, 0.7511], ["Ga", 0.6002, 0.9699, 0.4634], ["O", 0.4864, 0.943, 0.7256], ["O", 0.1789, 0.3507, 0.7953], ["O", 0.5759, 0.2844, 0.6509], ["Ti", 0.4311, 0.6546, 0.9089], ["Ti", 0.9473, 0.5625, 0.8531], ["Ga", 0.6432, 0.3149, 0.5047], ["Ga", 0.9163, 0.7949, 0.6884], ["O", 0.8689, 0.6458, 0.7174], ["O", 0.195, 0.1902, 0.5759], ["O", 0.8136, 0.6186, 0.9286], ["Ti", 0.0184, 0.0245, 0.2519], ["O", 0.9072, 0.3371, 0.1649], ["Ti", 0.7688, 0.0008, 0.1258], ["Ti", 0.0526, 0.1349, 0.5552], ["O", 0.0452, 0.2268, 0.9583], ["O", 0.1559, 0.9834, 0.9471], ["O", 0.2804, 0.8779, 0.8276], ["O", 0.3875, 0.1815, 0.7592], ["O", 0.9878, 0.4979, 0.469], ["O", 0.9599, 0.4194, 0.9447], ["O", 0.6264, 0.8424, 0.5667], ["O", 0.9233, 0.9482, 0.0418], ["Ti", 0.6954, 0.5338, 0.98], ["Ga", 0.7556, 0.3994, 0.1821], ["O", 0.1804, 0.6049, 0.2002], ["O", 0.0462, 0.8651, 0.2285], ["O", 0.5726, 0.2448, 0.8785], ["O", 0.3748, 0.395, 0.195], ["O", 0.1001, 0.3617, 0.2377], ["Ti", 0.0367, 0.3417, 0.072], ["O", 0.8134, 0.4333, 0.3313], ["Ga", 0.1232, 0.856, 0.5112], ["O", 0.2148, 0.8309, 0.64], ["Ti", 0.3677, 0.8287, 0.6973], ["O", 0.4446, 0.1536, 0.3096], ["O", 0.7686, 0.1154, 0.0224], ["Ti", 0.3886, 0.4484, 0.474], ["O", 0.9771, 0.7823, 0.5414], ["O", 0.092, 0.604, 0.8742], ["O", 0.7743, 0.3876, 0.5703], ["O", 0.2991, 0.5855, 0.9612], ["O", 0.5298, 0.085, 0.5477], ["Ti", 0.2735, 0.4179, 0.908], ["O", 0.1269, 0.7157, 0.3982], ["O", 0.8597, 0.06, 0.2485], ["Ti", 0.3644, 0.8678, 0.39], ["O", 0.8385, 0.2291, 0.8203], ["Ti", 0.0275, 0.058, 0.9779], ["O", 0.4004, 0.0337, 0.949], ["O", 0.7258, 0.3785, 0.0133], ["O", 0.6461, 0.7531, 0.7926], ["O", 0.5525, 0.5934, 0.9859], ["O", 0.6637, 0.4859, 0.8101], ["Ti", 0.9573, 0.386, 0.334], ["Ti", 0.1881, 0.7582, 0.2524], ["Ti", 0.4711, 0.044, 0.1978], ["Ga", 0.9844, 0.6561, 0.4397], ["O", 0.3441, 0.9615, 0.1546], ["Ga", 0.548, 0.3787, 0.7782], ["O", 0.7142, 0.1996, 0.4245], ["O", 0.2154, 0.9209, 0.3925], ["O", 0.9482, 0.4453, 0.7354], ["O", 0.6544, 0.6069, 0.5834], ["O", 0.0324, 0.8172, 0.7963], ["O", 0.995, 0.6678, 0.0659], ["Ti", 0.147, 0.6354, 0.0296], ["Ti", 0.3135, 0.9061, 0.9994], ["O", 0.7501, 0.9696, 0.4223], ["O", 0.309, 0.2817, 0.9762], ["Ti", 0.1298, 0.9271, 0.7719], ["O", 0.414, 0.4418, 0.836], ["O", 0.0031, 0.2602, 0.6623]]}, "structure_after_r2scan": {"lattice_angstrom": [[11.767, 0.255, -0.357], [0.255, 11.523, -0.124], [-0.357, -0.124, 11.224]], "sites_fractional": [["O", 0.3281, 0.7601, 0.3095], ["O", 0.647, 0.6913, 0.3382], ["O", 0.9802, 0.0543, 0.8211], ["Ti", 0.2343, 0.4527, 0.2401], ["O", 0.8747, 0.1075, 0.5845], ["Ti", 0.6468, 0.8855, 0.7153], ["Ti", 0.9582, 0.2963, 0.8314], ["O", 0.6272, 0.3485, 0.2165], ["Ti", 0.8224, 0.0799, 0.4249], ["O", 0.473, 0.5991, 0.5056], ["O", 0.3889, 0.3871, 0.6245], ["O", 0.617, 0.9903, 0.153], ["O", 0.4159, 0.7127, 0.7551], ["O", 0.4978, 0.1995, 0.0933], ["O", 0.4933, 0.9377, 0.3262], ["Ti", 0.7577, 0.6816, 0.2333], ["Ga", 0.7298, 0.6138, 0.7438], ["Ti", 0.4936, 0.2968, 0.2376], ["O", 0.7832, 0.8075, 0.1337], ["Ti", 0.4236, 0.1845, 0.9423], ["O", 0.9696, 0.2815, 0.4594], ["Ga", 0.8364, 0.0671, 0.7344], ["Ga", 0.9347, 0.7935, 0.0907], ["Ti", 0.5346, 0.1213, 0.6939], ["O", 0.1697, 0.4402, 0.0562], ["O", 0.5191, 0.3632, 0.4191], ["O", 0.0014, 0.0637, 0.4145], ["O", 0.3999, 0.7899, 0.9886], ["Ti", 0.6029, 0.6779, 0.4897], ["O", 0.1939, 0.7793, 0.0834], ["O", 0.2752, 0.4705, 0.3986], ["O", 0.8927, 0.6623, 0.3081], ["Ga", 0.704, 0.2298, 0.9271], ["O", 0.8113, 0.9042, 0.7069], ["O", 0.0667, 0.0865, 0.1557], ["O", 0.3722, 0.8868, 0.5248], ["Ti", 0.921, 0.3907, 0.5883], ["O", 0.744, 0.5537, 0.1342], ["Ga", 0.2838, 0.2768, 0.6702], ["O", 0.0907, 0.9988, 0.6212], ["O", 0.6772, 0.0599, 0.7608], ["Ga", 0.5939, 0.9597, 0.4503], ["O", 0.4982, 0.9505, 0.7335], ["O", 0.2006, 0.371, 0.7695], ["O", 0.5879, 0.2747, 0.652], ["Ti", 0.4263, 0.6495, 0.9073], ["Ti", 0.9612, 0.5705, 0.8654], ["Ga", 0.6488, 0.2987, 0.5063], ["Ga", 0.9275, 0.7978, 0.691], ["O", 0.8912, 0.6526, 0.7308], ["O", 0.1895, 0.2021, 0.5624], ["O", 0.7981, 0.5966, 0.9081], ["Ti", 0.0152, 0.0003, 0.2643], ["O", 0.9158, 0.3281, 0.1717], ["Ti", 0.7609, 0.989, 0.1156], ["Ti", 0.0493, 0.1462, 0.559], ["O", 0.0411, 0.2226, 0.9694], ["O", 0.151, 0.9774, 0.9568], ["O", 0.2905, 0.9215, 0.8226], ["O", 0.3864, 0.1725, 0.7511], ["O", 0.9869, 0.5013, 0.4841], ["O", 0.9593, 0.4243, 0.9614], ["O", 0.6061, 0.8304, 0.5564], ["O", 0.9174, 0.9404, 0.0276], ["Ti", 0.6844, 0.523, 0.9671], ["Ga", 0.7642, 0.3927, 0.1779], ["O", 0.1697, 0.6036, 0.2054], ["O", 0.0241, 0.8383, 0.2248], ["O", 0.5548, 0.2479, 0.868], ["O", 0.3715, 0.3968, 0.1973], ["O", 0.1061, 0.3676, 0.2517], ["Ti", 0.041, 0.3471, 0.0788], ["O", 0.8217, 0.4323, 0.3338], ["Ga", 0.1235, 0.8571, 0.5115], ["O", 0.2086, 0.8212, 0.6498], ["Ti", 0.3649, 0.8506, 0.6949], ["O", 0.4519, 0.1554, 0.2953], ["O", 0.7543, 0.1078, 0.0161], ["Ti", 0.4099, 0.4597, 0.4845], ["O", 0.9761, 0.7913, 0.5383], ["O", 0.1151, 0.5623, 0.8731], ["O", 0.7774, 0.3756, 0.567], ["O", 0.3005, 0.5935, 0.9797], ["O", 0.5413, 0.0805, 0.5432], ["Ti", 0.2649, 0.4346, 0.9016], ["O", 0.1288, 0.7076, 0.4116], ["O", 0.8545, 0.0349, 0.2482], ["Ti", 0.3461, 0.905, 0.368], ["O", 0.8219, 0.23, 0.8208], ["Ti", 0.0209, 0.0506, 0.9869], ["O", 0.4008, 0.0361, 0.9967], ["O", 0.7226, 0.3687, 0.0076], ["O", 0.657, 0.7545, 0.788], ["O", 0.557, 0.6115, 0.9901], ["O", 0.6382, 0.4889, 0.7951], ["Ti", 0.9644, 0.3867, 0.3425], ["Ti", 0.1775, 0.7598, 0.267], ["Ti", 0.4677, 0.0474, 0.1761], ["Ga", 0.987, 0.6566, 0.4433], ["O", 0.3302, 0.9598, 0.1781], ["Ga", 0.5196, 0.3865, 0.7577], ["O", 0.7141, 0.1919, 0.4078], ["O", 0.1764, 0.9225, 0.3676], ["O", 0.9271, 0.4415, 0.7518], ["O", 0.7083, 0.6073, 0.5795], ["O", 0.0451, 0.8183, 0.8042], ["O", 0.9924, 0.6661, 0.0157], ["Ti", 0.1583, 0.6319, 0.0351], ["Ti", 0.3036, 0.9085, 0.0165], ["O", 0.745, 0.9536, 0.4312], ["O", 0.3128, 0.2876, 0.9601], ["Ti", 0.1324, 0.9317, 0.774], ["O", 0.4104, 0.4689, 0.8486], ["O", 0.0053, 0.2593, 0.6818]]}, "run_times": ["r²SCAN and HSE06 on the channel's crystal in our DFT code (8 atoms): 26 s on 16 vCPUs (Intel Xeon).", "melt and quench of the insulator on the channel with PET-MAD, 10 runs (218 atoms): 1,131 to 3,279 s each on 16 vCPUs (AMD EPYC).", "r²SCAN relaxation of the stack in our DFT code, 10 runs (218 atoms): 140 to 341 s each on 16 vCPUs (AMD EPYC, Intel Xeon).", "melt, quench and vibrations of the glass with PET-MAD, on its energy's gradient, 6 runs (114 atoms): 4,845 to 5,196 s each on 4 vCPUs (AMD EPYC).", "r²SCAN relaxation of the glass in our DFT code, 6 runs (114 atoms): 196 to 610 s each on 16 vCPUs (AMD EPYC).", "levels of the glass in our DFT code, once with HSE06 and twice with dielectric-dependent PBE0, 6 runs (114 atoms): 370 to 831 s each on 16 vCPUs (AMD EPYC, Intel Xeon)."]}